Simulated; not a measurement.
{"formula": "Pd", "space_group": "Fm-3m", "property": "the elastic constants, and the bulk, shear and Young's moduli", "method": {"name": "small strains, starting from the crystal as relaxed in revPBE+D3", "program": "our DFT code", "run_in": "revPBE+D3", "as_run": ["Our DFT code strained the relaxed crystal, in revPBE+D3."], "in_general": "The cell is strained slightly along each independent direction, its atoms are relaxed, and the elastic constants are read from the stresses, in the ground state's own method and magnetic order. The moduli are Hill's means for a dense polycrystal at 0 K. They say how a perfect crystal gives at first, and nothing of when it yields or breaks. Our DFT code, VASP or ABINIT gives the forces and stresses, and our own scripts fit the constants to them. Outside our DFT code they also relax the atoms, and they correct VASP's stress for its cutoff."}, "notes": ["Our DFT code strained the relaxed crystal, in revPBE+D3."], "values": {"bulk_modulus_in_GPa": 203, "shear_modulus_in_GPa": 56, "Young's_modulus_in_GPa": 155}, "structure": {"cell": {"a": 3.865}, "sites": [["Pd", "4a", 0, 0, 0]], "relaxed_in": "revPBE+D3", "starting_structure": "a measured one from the Crystallography Open Database"}, "notes_on_the_results": {"notes": ["Elastic constants in GPa (atoms relaxed under strains of about 2%): C₁₁ = 246, C₁₂ = 182, C₄₄ = 81.9.", "A polycrystal, by Hill's mean: bulk modulus 203 GPa, shear modulus 56.4 GPa, Young's modulus 155 GPa, Poisson's ratio 0.37."]}, "run_times": {"this_calculation": ["Our DFT code, revPBE+D3 relaxation in a fixed cell for the elastic constants, 2 runs (1 atom, 30×30×30 k-mesh, 1 step): 7 to 9 s each on 4 vCPUs (AMD EPYC)."]}}